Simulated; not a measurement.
{"subject": "A step of wet etching: the Ge–Ge bond of GeH(GeH₃)(OH)–GeH₃, attacked in water by HF, with 3 further water molecules", "context": "The cluster is a free molecule that stands for one site of germanium, with no lattice to hold it. The etchant is met in dilute HF. Clusters and etchants are crossed systematically, so this needn't be a workable etch, and one step's rate isn't a film's etch rate.", "cluster_smiles": "[OH][GeH:1]([GeH3])[GeH3:2]", "etchant_smiles": "[FH:3]", "numbered_atoms": "1 is the centre, 2 leaves it, and 3 or an atom like it attacks. Protons on N, O, S and halogens are free to move, so the names are of the starting forms.", "total_charge": 0, "method": {"search": "A learned potential (OrbMol-v2), with a correction for the solvent that we fitted to DFT, searched at random for the complexes, intermediates and saddles, with protons passing directly or by way of the other molecules. It kept only paths on which the named etchant breaks the named bond, though a water may bind the centre too, and which leave the cluster's other bonds whole. So an attack by another of the molecules, on another bond or on a capping group may be faster. Most of that search ran on a quicker network that we taught to copy the potential, which then refined the lowest. All structures are closed shells, so no path by way of radicals, or of the solid's own electrons and holes, was searched.", "structures_and_vibrations": "B3LYP-D4 in PySCF, in a C-PCM continuum of water with SMD's radii (but at least 2 Å for metals), then converged the lowest candidates, followed each saddle downhill to both its ends by relaxations in short steps, and gave the vibrations, by differences of its forces. Its basis is def2-SVP on H to F, and def2-TZVP on heavier atoms without the main groups' f functions, with diffuse functions on N, chalcogens and halogens. Every structure, vibration and energy here is from DFT or beyond. ", "energies": "Final energies are single points by PySCF, in the def2-TZVPD basis with density fitting, in SMD's continuum of water at 25 °C, with SMD18's radii for Br and I and at least 2 Å for each metal. Elements past Kr have def2's scalar-relativistic core potentials, and there is no other relativity, no spin–orbit coupling and no counterpoise correction. The second continuum is C-PCM, with 1.2 times the van der Waals radii (1.32 Å for H, and at least 2.4 Å for metals) and no surface tensions. The values in a vacuum are on the same structures. There most ions with two or more negative charges don't bind their last electrons, which only the basis holds in. CCSD(T) is a composite estimate of its basis limit in a vacuum, with ωB97M-V's solvation energy added: Hartree–Fock in quadruple zeta, MP2's correlation extrapolated from triple and quadruple zeta (both by PySCF), and Psi4's DLPNO-CCSD(T) less its local MP2 in triple zeta, with its normal cut-offs, but for a tight one on pairs and looser ones on triples. The bases are jun-cc-pV(n+d)Z for H, B to F and Al to Cl, cc-pwCVnZ for the d block, and aug-cc-pwCVnZ less its highest diffuse shell for the heavier p block, with core potentials from Cu on. The d block's outer cores and the heavier p block's d shells are correlated, and other cores are frozen. On 14 small reactions of ours, the local approximation was 0.014 eV (0.6% of their mean size) from canonical CCSD(T) on average, and at most 0.04 eV (3%), and bound every complex a little too weakly.", "charges_and_bond_orders": "Charges, Wiberg's bond orders (both in intrinsic atomic orbitals) and frontier levels are ωB97M-V's in SMD. Atoms are numbered by their lines in that point's own structure, and angles are in degrees.", "free_energies": "A free energy adds to each method's energy the zero-point and thermal terms of a rigid rotor and harmonic oscillator, with Grimme's free-rotor entropy for soft modes, at 1 mol/L. Each state is the lowest arrangement that was found for it, with no symmetry number or entropy of conformers, so values are for one bond. Changes of conformer and of hydrogen bonds, the moves of protons away from an intermediate's centre or within the reactants' and products' complexes, and a metal's uptake of water are all taken to be fast.", "barriers_and_rates": "The barrier is the largest rise in free energy along the path, from the separate reactants, their complex, or any intermediate that is reached before that rise's top. B3LYP-D4, with estimated thermal terms, judges which minima off the path are so reached. But where such a minimum seemed deep enough to raise the barrier, and its way in lay within about 30 kJ/mol of that top, ωB97M-V at 25 °C settles it for all methods. Every method's barrier is along the path that is lowest by ωB97M-V, which needn't be its own lowest. Rates are Eyring's, with no tunnelling or recrossing. The continuum is that of pure water at 25 °C at every temperature, which is a rough stand-in for a hot or concentrated bath, and its own entropy is counted in the energy. Bringing molecules together costs a gas's entropy here, so a barrier from the separate reactants probably grows too fast with temperature, by roughly 15 kJ/mol in 100 K, and these rates give no reliable activation energy."}, "known_errors": "These calculations missed their check against measurements, in every method. On 31 measured rates of molecules in water, ωB97M-V's barriers are 13 kJ/mol (17%) off on average, which is over a hundredfold in rate. It orders 49 of 53 clearly different pairs of molecules' rates rightly, but its differences are about as far off as the measured ones are large. Against 19 etch rates of Si, Ge and their compounds, each taken as one site's barrier, it's 27 kJ/mol (30%) off, and orders only 16 of 21 clear pairs rightly, so it doesn't predict selectivities. Its 22 activation energies are 30 kJ/mol (51%) too low on average. No molecule tested an oxidation, fluoride's attack on Si, or any bond of Si or Ge but Si–O, and nothing tested HfO₂, ZrO₂, a low-k film or any III–V compound but AlN. For bonds of Ge, ωB97M-V rightly makes SiGe slower than Si in TMAH, but with a barrier 40 kJ/mol (46%) too high. That of Ge in H₂O₂ is 57 (83%) too high, which wrongly makes it slower than Si there, though it really etches far faster. In our own tests, three new searches in place of the one, with an earlier and less thorough way of following them up, moved 102 barriers by 4 kJ/mol (6%) on average, 13 of them by over 10, and by at most 26. Converging and vibrating the structures again in a triple-zeta basis on every atom moved 21 smaller cases' barriers by 1.2 kJ/mol (1.4%) on average, and by at most 4. The forces leave out the grid's response. Adding it, on a finer grid, moved 34 structures' free energies by 0.3 kJ/mol on average (0.4% of a typical barrier), and by at most 3.", "separate_reactants": {"about": "The zero of every level is the cluster alone at 1 mol/L, and the etchant together with its waters at 1 mol/L, each in the continuum.", "cluster": {"centre": "Ge2", "centre's_charge": 0.59, "centre's_neighbours": [{"atoms": "Ge2–Ge4", "group": "GeH₃, which leaves", "length_ang": 2.443, "bond_order": 0.96, "charge": 0.25}, {"atoms": "Ge2–O1", "group": "OH", "length_ang": 1.845, "bond_order": 0.73, "charge": -0.89, "hydrogen_bonds_accepted": 0, "angle_from_the_leaving_atom": 108}, {"atoms": "Ge2–Ge3", "group": "GeH₃", "length_ang": 2.444, "bond_order": 0.96, "charge": 0.25, "angle_from_the_leaving_atom": 114}, {"atoms": "Ge2–H6", "group": "H", "length_ang": 1.544, "bond_order": 0.95, "charge": -0.09, "angle_from_the_leaving_atom": 112}], "highest_filled_eV": -9.004, "lowest_empty_eV": 1.026}, "etchant_with_its_waters": {"molecules": "HF + 3 H₂O", "highest_filled_eV": -11.694}}, "mechanism": "direct: no adduct of the new group was found to lie on the path", "lowest_path_found": [{"point": "the reactants' complex", "molecules": "Ge₃H₈O + HF + 3 H₂O", "free_energy_at_25_C_kJ_per_mol": {"ωB97M-V": 18.7, "PBE0-D3(BJ)": 14.1, "r²SCAN-D4": 15.7, "LC-ωPBE-D3(BJ)": 16.8, "ωB97M-V in C-PCM": 25.1}, "energy_without_thermal_terms_by_ωB97M-V_kJ_per_mol": -36.1, "centre": "Ge2", "centre's_charge": 0.56, "centre's_neighbours": [{"atoms": "Ge2–Ge4", "group": "GeH₃, which leaves", "length_ang": 2.444, "bond_order": 0.96, "charge": 0.26}, {"atoms": "Ge2–O1", "group": "OH", "length_ang": 1.872, "bond_order": 0.67, "charge": -0.78, "hydrogen_bonds_accepted": 1, "angle_from_the_leaving_atom": 108}, {"atoms": "Ge2–Ge3", "group": "GeH₃", "length_ang": 2.439, "bond_order": 0.97, "charge": 0.28, "angle_from_the_leaving_atom": 115}, {"atoms": "Ge2–H10", "group": "H", "length_ang": 1.542, "bond_order": 0.95, "charge": -0.07, "angle_from_the_leaving_atom": 113}]}, {"point": "saddle 1", "what": "Between the two ends of its descents, Ge2–F5 forms, Ge2–Ge4 breaks, H18 moves from O6 to Ge4 and H19 moves from O1 to O6.", "unstable_mode_per_cm": "656i", "that_mode_mostly_changes": ["O1–H19", "O6–H19"], "free_energy_at_25_C_kJ_per_mol": {"ωB97M-V": 134.2, "PBE0-D3(BJ)": 135.8, "r²SCAN-D4": 127.7, "LC-ωPBE-D3(BJ)": 148.9, "ωB97M-V in C-PCM": 145.4}, "energy_without_thermal_terms_by_ωB97M-V_kJ_per_mol": 94.4, "centre": "Ge2", "centre's_charge": 1.06, "centre's_neighbours": [{"atoms": "Ge2–Ge4", "group": "GeH₃, which leaves", "length_ang": 3.851, "bond_order": 0.04, "charge": -0.36}, {"atoms": "Ge2–O1", "group": "OH", "length_ang": 1.845, "bond_order": 0.68, "charge": -0.75, "hydrogen_bonds_accepted": 1, "angle_from_the_leaving_atom": 86}, {"atoms": "Ge2–Ge3", "group": "GeH₃", "length_ang": 2.441, "bond_order": 0.95, "charge": 0.32, "angle_from_the_leaving_atom": 74}, {"atoms": "Ge2–F5", "group": "F", "length_ang": 1.821, "bond_order": 0.58, "charge": -0.58, "hydrogen_bonds_accepted": 1, "angle_from_the_leaving_atom": 175}, {"atoms": "Ge2–H10", "group": "H", "length_ang": 1.533, "bond_order": 0.92, "charge": -0.07, "angle_from_the_leaving_atom": 74}], "other_changing_bonds": [{"atoms": "O1–H19", "length_ang": 1.212, "bond_order": 0.41}, {"atoms": "Ge4–H18", "length_ang": 2.218, "bond_order": 0.21}, {"atoms": "O6–H18", "length_ang": 1.036, "bond_order": 0.65}, {"atoms": "O6–H19", "length_ang": 1.202, "bond_order": 0.42}]}, {"point": "the products' complex", "molecules": "Ge₂H₅OF + GeH₄ + 3 H₂O", "free_energy_at_25_C_kJ_per_mol": {"ωB97M-V": 1.9, "PBE0-D3(BJ)": 19.1, "r²SCAN-D4": 9.6, "LC-ωPBE-D3(BJ)": 7.0, "ωB97M-V in C-PCM": 8.4}, "energy_without_thermal_terms_by_ωB97M-V_kJ_per_mol": -42.1, "centre": "Ge2", "centre's_charge": 1.08, "centre's_neighbours": [{"atoms": "Ge2–Ge4", "group": "GeH₄, which leaves", "length_ang": 4.063, "bond_order": 0, "charge": 0.39}, {"atoms": "Ge2–O1", "group": "OH", "length_ang": 1.787, "bond_order": 0.83, "charge": -0.89, "hydrogen_bonds_accepted": 0}, {"atoms": "Ge2–Ge3", "group": "GeH₃", "length_ang": 2.443, "bond_order": 0.94, "charge": 0.26}, {"atoms": "Ge2–F5", "group": "F", "length_ang": 1.835, "bond_order": 0.54, "charge": -0.58, "hydrogen_bonds_accepted": 1}, {"atoms": "Ge2–H10", "group": "H", "length_ang": 1.535, "bond_order": 0.92, "charge": -0.09}]}], "barrier": {"at_25_C_kJ_per_mol": {"ωB97M-V": 134.2, "PBE0-D3(BJ)": 135.8, "r²SCAN-D4": 127.7, "LC-ωPBE-D3(BJ)": 148.9, "ωB97M-V in C-PCM": 145.4}, "range_over_the_methods_kJ_per_mol": 21.2, "that_range_as_percent_of_ωB97M-V's_barrier": 16, "by_ωB97M-V_it_runs": "from the separate reactants to saddle 1", "its_parts_by_ωB97M-V_kJ_per_mol": {"energy_in_a_vacuum": 126.9, "the_continuum": -32.4, "zero_point_energy": -8.4, "thermal_enthalpy": 1.8, "minus_T_times_entropy": 46.4}, "the_same_rise_by_the_structures'_B3LYP-D4_kJ_per_mol": 140.3}, "rates": [{"celsius": 25, "barrier_by_ωB97M-V_kJ_per_mol": 134.2, "log10_of_the_rate_per_second_with_1_mol_per_L_of_etchant": {"ωB97M-V": -10.7, "PBE0-D3(BJ)": -11.0, "r²SCAN-D4": -9.6, "LC-ωPBE-D3(BJ)": -13.3, "ωB97M-V in C-PCM": -12.7}, "log10_of_the_dilute_rate_constant_from_the_separate_reactants_by_ωB97M-V_L_per_mol_s": -10.7}, {"celsius": 80, "barrier_by_ωB97M-V_kJ_per_mol": 143.6, "log10_of_the_rate_per_second_with_1_mol_per_L_of_etchant": {"ωB97M-V": -8.4, "PBE0-D3(BJ)": -8.6, "r²SCAN-D4": -7.4, "LC-ωPBE-D3(BJ)": -10.5, "ωB97M-V in C-PCM": -10.0}}], "another_path": {"mechanism": "direct: no adduct of the new group was found to lie on the path", "points": ["the reactants' complex", {"point": "saddle 2", "what": "Between the two ends of its descents, Ge2–F5 forms, Ge2–Ge4 breaks, H19 moves from O7 to O6 and H20 moves from F5 to O7.", "unstable_mode_per_cm": "62i", "that_mode_mostly_changes": ["Ge2–Ge4"], "free_energy_at_25_C_kJ_per_mol": {"ωB97M-V": 137.2, "PBE0-D3(BJ)": 139.1, "r²SCAN-D4": 133.4, "LC-ωPBE-D3(BJ)": 155.5, "ωB97M-V in C-PCM": 152.2}, "energy_without_thermal_terms_by_ωB97M-V_kJ_per_mol": 81.4, "centre": "Ge2", "centre's_charge": 1.06, "centre's_neighbours": [{"atoms": "Ge2–Ge4", "group": "GeH₃, which leaves", "length_ang": 3.667, "bond_order": 0.09, "charge": -0.38}, {"atoms": "Ge2–O1", "group": "OH", "length_ang": 1.836, "bond_order": 0.69, "charge": -0.82, "hydrogen_bonds_accepted": 1, "angle_from_the_leaving_atom": 65}, {"atoms": "Ge2–Ge3", "group": "GeH₃", "length_ang": 2.441, "bond_order": 0.94, "charge": 0.28, "angle_from_the_leaving_atom": 78}, {"atoms": "Ge2–F5", "group": "F", "length_ang": 1.826, "bond_order": 0.56, "charge": -0.59, "hydrogen_bonds_accepted": 1, "angle_from_the_leaving_atom": 157}, {"atoms": "Ge2–H10", "group": "H", "length_ang": 1.537, "bond_order": 0.92, "charge": -0.08, "angle_from_the_leaving_atom": 94}], "other_changing_bonds": [{"atoms": "O6–H19", "length_ang": 1.022, "bond_order": 0.66}, {"atoms": "O7–H19", "length_ang": 1.57, "bond_order": 0.17}]}, {"point": "intermediate 1", "what": "an intermediate with the bond broken and a new group on the centre", "molecules": "Ge₂H₅OF + GeH₃⁻ + H₃O⁺ + 2 H₂O", "free_energy_at_25_C_kJ_per_mol": {"ωB97M-V": 128.8, "PBE0-D3(BJ)": 129.0, "r²SCAN-D4": 122.6, "LC-ωPBE-D3(BJ)": 146.8, "ωB97M-V in C-PCM": 139.9}, "energy_without_thermal_terms_by_ωB97M-V_kJ_per_mol": 77.3, "centre": "Ge2", "centre's_charge": 1.08, "centre's_neighbours": [{"atoms": "Ge2–Ge4", "group": "GeH₃, which leaves", "length_ang": 4.322, "bond_order": 0, "charge": -0.36}, {"atoms": "Ge2–O1", "group": "OH", "length_ang": 1.809, "bond_order": 0.77, "charge": -0.81, "hydrogen_bonds_accepted": 1, "angle_from_the_leaving_atom": 45}, {"atoms": "Ge2–Ge3", "group": "GeH₃", "length_ang": 2.44, "bond_order": 0.94, "charge": 0.29, "angle_from_the_leaving_atom": 74}, {"atoms": "Ge2–F5", "group": "F", "length_ang": 1.828, "bond_order": 0.55, "charge": -0.58, "hydrogen_bonds_accepted": 1, "angle_from_the_leaving_atom": 95}, {"atoms": "Ge2–H10", "group": "H", "length_ang": 1.534, "bond_order": 0.92, "charge": -0.08, "angle_from_the_leaving_atom": 148}]}, {"point": "saddle 3", "what": "Between the two ends of its descents, H9 moves from O1 to Ge4 and H23 moves from O8 to O1.", "unstable_mode_per_cm": "602i", "that_mode_mostly_changes": ["O8–H23", "O1–H23"], "free_energy_at_25_C_kJ_per_mol": {"ωB97M-V": 128.7, "PBE0-D3(BJ)": 127.7, "r²SCAN-D4": 119.8, "LC-ωPBE-D3(BJ)": 143.0, "ωB97M-V in C-PCM": 140.8}, "energy_without_thermal_terms_by_ωB97M-V_kJ_per_mol": 85.9, "note": "By ωB97M-V, with the thermal terms, it lies under a neighbouring minimum, and so is no barrier from that side.", "centre": "Ge2", "centre's_charge": 1.07, "centre's_neighbours": [{"atoms": "Ge2–Ge4", "group": "GeH₃, which leaves", "length_ang": 4.202, "bond_order": 0, "charge": -0.33}, {"atoms": "Ge2–O1", "group": "OH₂", "length_ang": 1.841, "bond_order": 0.69, "charge": -0.74, "hydrogen_bonds_accepted": 0, "angle_from_the_leaving_atom": 46}, {"atoms": "Ge2–Ge3", "group": "GeH₃", "length_ang": 2.44, "bond_order": 0.95, "charge": 0.32, "angle_from_the_leaving_atom": 70}, {"atoms": "Ge2–F5", "group": "F", "length_ang": 1.816, "bond_order": 0.57, "charge": -0.58, "hydrogen_bonds_accepted": 1, "angle_from_the_leaving_atom": 93}, {"atoms": "Ge2–H10", "group": "H", "length_ang": 1.532, "bond_order": 0.93, "charge": -0.06, "angle_from_the_leaving_atom": 149}], "other_changing_bonds": [{"atoms": "O1–H9", "length_ang": 1.043, "bond_order": 0.64}, {"atoms": "O1–H23", "length_ang": 1.187, "bond_order": 0.44}, {"atoms": "O8–H23", "length_ang": 1.231, "bond_order": 0.39}]}, "the products' complex"], "barrier_at_25_C_kJ_per_mol": {"ωB97M-V": 137.2, "PBE0-D3(BJ)": 139.1, "r²SCAN-D4": 133.4, "LC-ωPBE-D3(BJ)": 155.5, "ωB97M-V in C-PCM": 152.2}}, "other_minima": [{"point": "intermediate 2", "what": "an adduct", "molecules": "Ge₃H₉OF + 3 H₂O", "free_energy_at_25_C_kJ_per_mol": {"ωB97M-V": 5.8, "PBE0-D3(BJ)": 15.8, "r²SCAN-D4": 12.3, "LC-ωPBE-D3(BJ)": 11.0, "ωB97M-V in C-PCM": 4.3}, "energy_without_thermal_terms_by_ωB97M-V_kJ_per_mol": -49.4, "centre": "Ge2", "centre's_charge": 0.58, "centre's_neighbours": [{"atoms": "Ge2–Ge4", "group": "GeH₃, which leaves", "length_ang": 2.439, "bond_order": 0.97, "charge": 0.27}, {"atoms": "Ge2–O1", "group": "OH₂", "length_ang": 2.525, "bond_order": 0.16, "charge": -0.76, "hydrogen_bonds_accepted": 0, "angle_from_the_leaving_atom": 84}, {"atoms": "Ge2–Ge3", "group": "GeH₃", "length_ang": 2.436, "bond_order": 0.97, "charge": 0.29, "angle_from_the_leaving_atom": 119}, {"atoms": "Ge2–F5", "group": "F", "length_ang": 1.902, "bond_order": 0.47, "charge": -0.62, "hydrogen_bonds_accepted": 1, "angle_from_the_leaving_atom": 98}, {"atoms": "Ge2–H10", "group": "H", "length_ang": 1.536, "bond_order": 0.94, "charge": -0.08, "angle_from_the_leaving_atom": 119}]}], "net_reaction": {"about": "That bond's reaction with the neutral reagent, between separate molecules in the continuum with no explicit water, each at 1 mol/L but for water, which is pure. Against eight measured equilibria, ωB97M-V's net reactions are 28 kJ/mol (109%) too favourable for the four in which HF replaces a borate's OH, and 6 (47%) off on average for the rest. Against the NBS tables (Wagman et al., J. Phys. Chem. Ref. Data 11, Suppl. 2, 1982), ωB97M-V in SMD hydrates a lone HF 14 kJ/mol (43%) too weakly, and a water 4 kJ/mol (16%) too strongly, which by itself makes the side with HF too high.", "smiles": "F + [OH][GeH]([GeH3])[GeH3] >> [GeH4] + [OH][GeH]([F])[GeH3]", "free_energy_at_25_C_kJ_per_mol": {"ωB97M-V": -50.6, "PBE0-D3(BJ)": -35.5, "r²SCAN-D4": -49.3, "LC-ωPBE-D3(BJ)": -45.6, "CCSD(T)": -39.9, "ωB97M-V in C-PCM": -47.0}, "energy_without_thermal_terms_by_ωB97M-V_kJ_per_mol": -41.5}, "other_saddles_or_held_points": {"about": "These are the structures' own B3LYP-D4 energies, with no thermal terms, above the reactants' complex. None is on the paths above.", "list": [{"between": ["the reactants' complex", "intermediate 2"], "is_a_saddle": true, "energy_kJ_per_mol": 52.5, "changing_bonds_ang": ["O–H 1.52", "Ge–F 2.23", "O–H 1.55", "O–H 1.03", "O–H 1.16", "O–H 1.27", "O–H 1.03"]}, {"between": ["intermediate 1", "an adduct"], "is_a_saddle": true, "energy_kJ_per_mol": 135.9, "changing_bonds_ang": ["Ge–Ge 3.73"]}, {"between": ["intermediate 1", "an intermediate with the bond broken and a new group on the centre"], "is_a_saddle": true, "energy_kJ_per_mol": 136.2, "changing_bonds_ang": ["O–H 1.25", "O–H 1.17"]}, {"between": ["an intermediate with the bond broken and a new group on the centre", "a side reaction's product"], "is_a_saddle": false, "energy_kJ_per_mol": 137.8, "changing_bonds_ang": ["Ge–Ge 4.00"]}, {"between": ["the reactants' complex", "an intermediate with the bond broken and a new group on the centre"], "is_a_saddle": false, "energy_kJ_per_mol": 140.3, "changing_bonds_ang": ["Ge–Ge 4.00"]}, {"between": ["intermediate 2", "an intermediate with the bond broken and a new group on the centre"], "is_a_saddle": true, "energy_kJ_per_mol": 143.8, "changing_bonds_ang": ["Ge–Ge 3.85"]}, {"between": ["intermediate 2", "intermediate 1"], "is_a_saddle": true, "energy_kJ_per_mol": 144.1, "changing_bonds_ang": ["O–H 1.39", "Ge–Ge 3.26", "O–H 1.08"]}]}, "starts_in_the_search": 9203, "series": ["Ge(GeH₃)–GeH₃, with H or OH on the centre, in which what changes is the number of OH groups on the centre", "GeH(GeH₃)(OH)–GeH₃ with each etchant"], "structures_ang": {"the separate cluster": ["O 2.057 -0.289 0.924", "Ge 0.764 0.193 -0.300", "Ge -0.419 -1.825 -1.007", "Ge -0.672 1.883 0.724", "H 1.656 -0.690 1.712", "H 1.636 0.779 -1.431", "H -1.472 -1.474 -2.078", "H 0.562 -2.861 -1.594", "H -1.140 -2.458 0.201", "H -1.389 1.284 1.951", "H 0.155 3.101 1.184", "H -1.737 2.357 -0.285"], "the reactants' complex": ["O 1.061 0.708 1.093", "Ge 1.219 1.342 -0.662", "Ge -0.178 3.340 -0.745", "Ge 0.551 -0.467 -2.162", "F 2.101 -1.343 1.647", "O -1.995 -1.863 0.431", "O -1.544 0.535 1.636", "O 0.285 -3.253 1.035", "H 1.635 -0.409 1.389", "H 2.731 1.639 -0.729", "H 0.289 4.373 0.299", "H -1.638 2.947 -0.448", "H -0.100 3.963 -2.151", "H 1.114 -1.812 -1.669", "H -0.986 -0.556 -2.229", "H 1.090 -0.180 -3.578", "H -1.769 -0.319 1.181", "H -1.966 -1.726 -0.529", "H -1.177 -2.383 0.635", "H 0.095 0.646 1.352", "H -1.956 1.226 1.094", "H 0.972 -2.596 1.291", "H 0.168 -3.813 1.818"], "saddle 1": ["O 0.524 0.643 0.940", "Ge 0.288 -1.013 0.161", "Ge -1.766 -2.020 1.013", "Ge -2.575 0.627 -1.825", "F 1.686 -1.857 0.966", "O -1.447 2.030 0.877", "O 2.692 1.782 0.065", "O 4.096 -0.528 0.430", "H 1.336 1.143 0.585", "H 0.780 -0.917 -1.288", "H -2.436 -0.974 1.911", "H -1.340 -3.259 1.815", "H -2.643 -2.398 -0.184", "H -2.701 1.546 -3.122", "H -4.041 0.009 -1.908", "H -1.846 -0.586 -2.554", "H -2.033 1.821 1.626", "H -1.895 1.618 0.039", "H -0.451 1.363 0.962", "H 3.291 0.993 0.111", "H 2.624 2.000 -0.878", "H 3.335 -1.114 0.612", "H 4.523 -0.908 -0.353"], "the products' complex": ["O -0.827 0.257 1.684", "Ge 0.251 1.463 0.924", "Ge 0.709 1.119 -1.451", "Ge -3.511 1.331 -0.608", "F 1.843 1.155 1.781", "O -0.801 -2.116 0.368", "O 3.407 -0.948 0.964", "O 1.716 -2.391 -0.640", "H -3.075 -0.090 -0.997", "H -0.154 2.819 1.517", "H -0.199 -0.004 -1.968", "H 0.414 2.435 -2.187", "H 2.190 0.740 -1.602", "H -4.069 1.330 0.825", "H -4.598 1.823 -1.582", "H -2.299 2.278 -0.684", "H 2.882 -0.195 1.309", "H -0.937 -2.865 0.968", "H -0.817 -0.617 1.210", "H 3.669 -1.452 1.750", "H 0.114 -2.240 0.004", "H 1.751 -1.962 -1.508", "H 2.341 -1.872 -0.075"], "saddle 2": ["O -1.730 0.114 -0.851", "Ge -1.388 -1.449 0.048", "Ge 0.724 -1.607 1.262", "Ge -1.503 1.538 2.172", "F -1.105 -2.434 -1.464", "O 0.393 0.933 -2.007", "O 1.293 -1.431 -2.530", "O 1.574 2.153 -0.065", "H -1.878 0.770 -0.120", "H -2.721 -1.998 0.579", "H 1.250 -3.038 1.053", "H 1.702 -0.579 0.686", "H 0.449 -1.342 2.748", "H -1.400 0.983 3.664", "H -2.182 2.927 2.573", "H -0.006 2.130 2.163", "H 0.916 1.392 -1.255", "H -0.506 0.651 -1.581", "H 0.844 0.046 -2.243", "H 0.498 -1.952 -2.295", "H 1.446 -1.602 -3.472", "H 2.366 1.675 0.231", "H 0.965 2.118 0.704"], "intermediate 1": ["O 0.722 -0.888 -0.774", "Ge -0.792 -1.612 -1.451", "Ge -1.927 -3.104 0.110", "Ge 0.607 -0.526 2.491", "F -1.877 -0.152 -1.630", "O 1.405 1.503 -1.371", "O -0.867 2.320 -2.258", "O 1.919 2.581 0.911", "H 0.696 -0.852 0.239", "H -0.458 -1.942 -2.912", "H -0.867 -4.030 0.724", "H -2.595 -2.232 1.180", "H -2.971 -3.908 -0.680", "H -0.743 -0.420 3.335", "H 1.439 -1.269 3.633", "H 1.121 0.942 2.915", "H -1.374 1.505 -2.056", "H 1.629 1.943 -0.473", "H 1.164 0.522 -1.165", "H -1.279 3.019 -1.725", "H 0.535 1.920 -1.718", "H 2.868 2.726 1.060", "H 1.644 1.954 1.615"], "saddle 3": ["O 0.866 0.926 -0.920", "Ge 2.052 0.683 0.466", "Ge 2.858 -1.620 0.520", "Ge -0.677 -1.830 -1.508", "F 0.949 0.907 1.891", "O -2.799 1.647 0.375", "O -1.556 -0.352 1.741", "O -0.781 2.695 -0.887", "H 0.363 0.052 -1.183", "H 2.882 1.971 0.477", "H 1.685 -2.488 0.988", "H 3.312 -1.978 -0.899", "H 4.027 -1.662 1.515", "H 0.052 -3.202 -1.850", "H -1.933 -2.057 -2.461", "H -1.394 -2.377 -0.182", "H -3.430 1.247 -0.244", "H -2.402 0.884 0.874", "H -1.591 2.321 -0.397", "H -1.434 -1.067 1.085", "H -0.664 0.031 1.852", "H -0.466 3.452 -0.365", "H 0.081 1.816 -0.888"], "intermediate 2": ["O -1.989 -0.272 -1.204", "Ge 0.512 0.043 -1.042", "Ge 0.352 0.470 -3.435", "Ge -0.053 1.838 0.510", "F 2.398 0.063 -0.801", "O -2.285 -1.365 1.263", "O 0.132 -1.600 2.558", "O 2.541 -0.408 1.881", "H -2.470 0.568 -1.252", "H 0.323 -1.411 -0.581", "H -0.079 -0.806 -4.183", "H 1.715 0.940 -3.981", "H -0.696 1.572 -3.684", "H -1.111 2.752 -0.139", "H -0.615 1.291 1.834", "H 1.212 2.670 0.807", "H -2.831 -0.839 1.867", "H -1.398 -1.414 1.699", "H -2.180 -0.635 -0.300", "H 0.360 -2.534 2.681", "H 0.974 -1.168 2.274", "H 2.599 -0.216 0.920", "H 2.589 0.461 2.308"]}, "run_times": ["search by a learned potential (OrbMol-v2) plus a model of solvation, 3 runs (11 to 23 atoms): 18 to 1,367 s each on 16 vCPUs (AMD EPYC).", "convergence of saddles, with the descents to their ends, by B3LYP-D4 in C-PCM water, in PySCF, 8 runs (23 atoms): 327 to 1,110 s each on 8 vCPUs (AMD EPYC, Intel Xeon).", "relaxation of the lowest candidates by B3LYP-D4 in C-PCM water, in PySCF, 4 runs (23 atoms): 366 to 555 s each on 8 vCPUs (AMD EPYC, Intel Xeon).", "vibrations by B3LYP-D4 in C-PCM water, in PySCF, 8 runs (12 to 23 atoms): 214 to 938 s each on 16 vCPUs (AMD EPYC, Intel Xeon).", "relaxation of the lowest candidates by B3LYP-D4 in C-PCM water, in PySCF, 5 runs (2 to 12 atoms): 12 to 117 s each on 4 vCPUs (AMD EPYC).", "vibrations by B3LYP-D4 in C-PCM water, in PySCF, 4 runs (2 to 11 atoms): 7 to 172 s each on 4 vCPUs (AMD EPYC).", "search by a learned potential (OrbMol-v2) plus a model of solvation, 3 runs (2 to 9 atoms): 11 to 45 s each on 4 vCPUs (AMD EPYC).", "def2-TZVPD single points in PySCF, in four functionals in SMD water, and in ωB97M-V also in C-PCM and a vacuum, 12 runs (2 to 23 atoms): 11 to 658 s each on 4 vCPUs (AMD EPYC)."]}